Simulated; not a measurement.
{"formula": "Ta2O5", "space_group": "C2/c", "property": "point defect", "of": {"defect": "interstitial Pd"}, "method": {"name": "r²SCAN supercell at one k-point, searched from several starting structures in PBEsol, corrected for its size, and set against HSE06's band edges, with the energies of the states that are stable or nearly so from a larger supercell of 168 atoms", "program": "VASP 6.6.1, with our DFT code for the band edges and the permittivity, and pydefect 0.10.1 for the correction", "known_error": "Twenty-nine levels of Ti to Cu, nearly all in tetrahedral semiconductors, were 0.2 eV from measured ones on average, but both in gaps of over 3.5 eV were 0.8 too high; formation energies were 0.5 eV off for Schottky and Frenkel pairs, nearly all in halides, and a like calculation of neutral oxygen vacancies was 0.8 eV off; those tests had no larger supercell and no 4d or 5d guest."}, "notes": ["Charges from +4 to 0 were calculated, in a supercell of 70 atoms whose images lie 9.7 Å apart. There, at one mean-value k-point, away from Γ, VASP relaxed 30 defect structures with PBEsol, and then, with r²SCAN, the best at each charge that the defect held. A relaxation stops, often at its first step in the second functional, once it is predicted to gain under 4 meV more in the first or 8 meV in the second, and that gain is counted. One that runs out of steps may have up to 50 meV left. The size correction (after Kumagai and Oba) uses a static permittivity of 20 to 47 by axis.", "The remaining notes are on the crystal's structure and ground state.", "In a wide-gap oxide of Ti, V, Nb, Ta, Mo or W, the gap in r²SCAN is typically 0 to 15% below the measured edge of absorption, by our tests."], "caution": "Some of these results are doubtful; see the notes after them.", "structure": {"cell": {"a": 12.82, "b": 4.867, "c": 5.534, "beta": 103.83}, "sites": [["Ta", "8f", 0.1403, 0.2463, 0.2653], ["O", "4e", 0, 0.1032, 0.25], ["O", "8f", 0.1103, 0.4452, 0.975], ["O", "8f", 0.2049, 0.0707, 0.6276]], "relaxed_in": "r²SCAN", "starting_structure": "a calculated one from the Open Quantum Materials Database"}, "values": {"host_band_gap_eV": 4.69, "stable_charges": [4, 3, 2, 1, 0], "further_charges_may_be_stable": true, "transition_levels": [{"charges": "+4/+3", "above_valence_band_eV": 1.89, "below_conduction_band_eV": 2.81}, {"charges": "+3/+2", "above_valence_band_eV": 2.15, "below_conduction_band_eV": 2.54}, {"charges": "+2/+1", "above_valence_band_eV": 2.66, "below_conduction_band_eV": 2.03}, {"charges": "+1/0", "above_valence_band_eV": 2.84, "below_conduction_band_eV": 1.86}], "formation_energy_with_fermi_level_at_valence_band_top_eV": {"+4": -6.68, "+3": -4.8, "+2": -2.65, "+1": 0.01, "0": 2.85}, "formation_energy_with_fermi_level_in_mid_gap_eV": 2.05, "growth_for_these_energies": {"favours_the_defect": "most", "chemical_potentials_from_elements_at_0_K_eV": {"Pd": 0.0}, "in_equilibrium_with": ["elemental Pd"]}, "unpaired_electrons": {"+4": 0, "+3": 1, "+2": 0, "+1": 1, "0": 0}, "capture_of_a_carrier": {"charge_before": 3, "captures": "electron", "zero_phonon_line_eV": 2.54, "relaxation_energy_eV": 1.08, "mean_phonon_energy_meV": 55, "huang_rhys_factor": 19.7, "classical_barrier_to_nonradiative_capture_eV": 0.5, "emission_peak_if_radiative_eV": 1.46, "emission_width_at_300_K_eV": 0.65}}, "ground_state": {"method": "r²SCAN", "program": "our DFT code", "energy_above_hull_meV_per_atom": 0, "magnetic_order": "none"}, "notes_on_the_results": {"notes": ["Aligned by the mean electrostatic potential, HSE06's valence-band top lies 0.72 eV below r²SCAN's, and its conduction-band bottom 0.33 eV above r²SCAN's, whose gap is 3.64 eV with the supercell's settings. These values leave out spin–orbit coupling, which narrows the ground state's gap by 0.04 eV. Unless it is said below, a deep level stays put while those edges move, so its depth changes by that edge's shift.", "With r²SCAN, VASP also relaxed the states that are stable or nearly so in a larger supercell, of 168 atoms whose images lie 12.8 Å apart, and corrected them likewise. That changed their energies by +0.23 eV at +4, +0.09 eV at +3, −0.01 eV at +2, −0.04 eV at +1 and −0.01 eV at 0. The results include those changes, while the structures, the relaxation that follows a capture and any other state's energy are the first cell's. Counting from the valence-band top, the first cell alone gave (+4/+3) at 2.02 eV; (+3/+2) at 2.26 eV; (+2/+1) at 2.68 eV; (+1/0) at 2.80 eV. A still larger cell might move (+4/+3) and (+3/+2) by up to as much again, either way.", "At a charge of +2, it has 5 O at 1.98 to 2.36 Å. At a charge of +1, with one unpaired electron and 67% of the atoms' spin on one Pd, it has 5 O at 2.03 to 2.30 Å. At a charge of +3, with one unpaired electron and 58% of the atoms' spin on one Pd, it has 6 O at 1.99 to 2.26 Å. At a charge of +4, it has 6 O at 1.95 to 2.03 Å. At a charge of 0, it has 3 O at 1.99 to 2.34 Å.", "At a charge of +3 the defect can capture an electron from the conduction-band bottom, which frees 2.54 eV. The atoms then move, by 3.3 amu^½ Å in mass-weighted distance, and give 1.08 eV to phonons, so the emission peaks at 1.46 eV. Of that relaxation, 0.24 eV is the correction for the cell's size, mostly for the ions' polarisation beyond it. The motion and its forces are only those within the cell. By the forces that set off that motion, the phonons' mean energy is 55 meV, and so the Huang–Rhys factor is 20. That makes the band 0.57 eV wide at half its height in the cold, and 0.65 eV at 300 K. The two states' parabolas cross 0.50 eV up, which is the classical barrier to capture without light. Any error in HSE06's gap passes into these energies. Stiff modes rule the phonons' mean energy, so the Huang–Rhys factor is a lower bound. This isn't the light of a transition within Pd's own d or f shells, which wasn't calculated. In our tests in GaN, this method's emission peaks were 0.15 to 0.9 eV too low.", "Where Pd has a partly filled d or f shell, its levels are less sure, since r²SCAN misplaces such a shell. No run was made at a negative charge, since the search stops where PBEsol shows no level of the defect's own for more electrons, so such a state isn't ruled out.", "With the Fermi level less than 1.67 eV above the valence-band top its energy is below zero, so it would form until it had pushed the Fermi level back.", "The size correction reaches 1.8 eV in the first supercell, so the energy at a charge of +4 is less sure. The charge +1 is stable by only 0.09 eV, which is within this method's error, so it may not be stable at all. No charge more positive than +4 was calculated, though it may reach one, so a level may be missing, and the formation energy too high. Each charge's spin was chosen at a k-point that splits degenerate levels, and in PBEsol unless another came close there, so a higher one may be the true one. Only its likeliest places were calculated, so a lower one may have been missed. Only the nearest neighbours are listed, so longer bonds may be left out. In such a compound of Ta, HSE06's gap may be too wide as well as too narrow, and the levels' depths err with it. The edges' error also passes into the formation energies of charged states, and of those with a shallow or localised carrier.", "The functionals r²SCAN and HSE06 agree that this defect can turn positive (a donor level), and that it is stable at a charge of +4, +3, +2, +1 and 0. A level counts here however deep it is, and needn't dope the crystal. Further charges may be stable in each. Of the levels that can be compared, (+4/+3) differs most: r²SCAN and HSE06 put it 40% and 37% of the way up their gaps, and differ by 3% of the gap. These results aren't independent: the hybrid starts from r²SCAN's structures and spins and tries no other charge, and r²SCAN takes HSE06's band edges. The defect wasn't calculated in DD-RSH-CAM.", "Across a series of dopants between the atoms in this crystal, r²SCAN, HSE06 and DD-RSH-CAM mostly agree on the trend of the levels that all three give as values. Among 7 dopants, 13 pairs of those levels have the same charges and lie at least 5% of the gap apart in some functional, and all three put 11 of these pairs in the same order. That leaves out any level that one of them doesn't settle, on which they may agree less. On whether a dopant can turn positive, negative, both or neither anywhere in the gap, they agree for 6 of the 6 whose stable charges all three give."]}, "run_times": {"this_property": ["Our DFT code, r²SCAN single point (14 atoms, 60 k-points): 4 s on 4 vCPUs (AMD EPYC).", "Our DFT code, HSE06 single point with band energies (14 atoms, 36 k-points, bands at 7 k-points): 61 s on 16 vCPUs (AMD EPYC).", "Our DFT code, r²SCAN single point with band energies (14 atoms, 120 k-points, bands at 4 k-points): 8 s on 4 vCPUs (AMD EPYC).", "Our DFT code, r²SCAN DFPT Γ-point phonons, permittivity and Born charges with their ground state (14 atoms, 60 k-points, further k-points of its own for the field's response): 23 s on 16 vCPUs (AMD EPYC).", "pydefect, finite-size charge corrections, 32 runs: 2 to 4 s each on 4 vCPUs (AMD EPYC), summing to 75 s.", "Its runs, timed or not, include those on the perfect crystal, and any on an element, but not those behind its hull of competing phases."]}}